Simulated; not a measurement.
{"formula": "C6H22B10Ge2", "space_group": "P2/c", "property": "Bader charges", "method": {"name": "r²SCAN+rVV10, with Bader's analysis of the density", "program": "our DFT code", "known_error": "In our tests on over 100 crystals, our DFT code's and VASP's mean charges of an element differed by 0.01 e in the median, and by about 0.3 e at most, in perchlorates, where our DFT code's match a calculation with all the electrons."}, "notes": ["Sites are numbered by element in the order of the structure's list, and are given only where an element's atoms differ by 0.05 e or more.", "A Bader charge is not an oxidation state: in a salt it's usually smaller, and in an alloy it also counts how the atoms share the space.", "Our own script averages the atoms' charges, and gives any maximum of the density on a bond between two like atoms of a non-metal or metalloid to those atoms.", "The remaining notes are on the crystal's structure and ground state.", "In a crystal of molecules, the gap in r²SCAN+rVV10 was typically 35 to 45% narrower than by G₀W₀ in our tests."], "values": {"mean_charges_e": {"Ge": 1.17, "B": 0.84, "C": -0.87, "H": -0.25}, "charges_of_unlike_sites_e": {"B1": 0.58, "B2": 0.93, "B3": 0.93, "B4": 1.13, "B5": 0.64, "C1": -1.71, "C2": -0.45, "C3": -0.45, "H1": -0.62, "H2": -0.6, "H3": 0.05, "H4": 0.04, "H5": -0.6, "H6": 0.05, "H7": 0.04, "H8": 0.04, "H9": -0.61, "H10": -0.61, "H11": 0.05}, "mean_basin_volumes_Å3": {"Ge": 15.3, "B": 6.0, "C": 12.6, "H": 8.9}}, "structure": {"cell": {"a": 6.667, "b": 8.567, "c": 13.669, "beta": 112.08}, "sites": [["Ge", "4g", 0.0122, 0.222, 0.3413], ["B", "4g", 0.0084, 0.2249, 0.8164], ["B", "4g", 0.1292, 0.3921, 0.6645], ["B", "4g", 0.1566, 0.3923, 0.8801], ["B", "4g", 0.2287, 0.5051, 0.2857], ["B", "4g", 0.2334, 0.2889, 0.7866], ["C", "4g", 0.0079, 0.4547, 0.3131], ["C", "4g", 0.2423, 0.1635, 0.13], ["C", "4g", 0.2846, 0.1659, 0.4532], ["H", "4g", 0.0144, 0.1079, 0.8642], ["H", "4g", 0.2186, 0.409, 0.6048], ["H", "4g", 0.1975, 0.1452, 0.0455], ["H", "4g", 0.3115, 0.0562, 0.172], ["H", "4g", 0.2655, 0.4098, 0.9707], ["H", "4g", 0.3503, 0.0611, 0.4311], ["H", "4g", 0.2577, 0.1437, 0.5258], ["H", "4g", 0.3631, 0.2558, 0.1562], ["H", "4g", 0.3758, 0.4168, 0.3091], ["H", "4g", 0.3994, 0.2194, 0.8128], ["H", "4g", 0.4012, 0.2606, 0.4668]], "relaxed_in": "r²SCAN+rVV10", "starting_structure": "a measured one from the Crystallography Open Database"}, "ground_state": {"method": "r²SCAN+rVV10", "program": "our DFT code", "energy_above_hull_meV_per_atom": 78, "magnetic_order": "none"}, "notes_on_the_results": {"notes": ["The remaining notes are on the crystal's structure and ground state.", "Its volume ends 9% smaller than in the measured structure from which it began. The calculation leaves out thermal and zero-point expansion."]}, "run_times": {"this_property": ["Our DFT code, r²SCAN+rVV10 single point with Bader charges (80 atoms, 60 k-points): 36 s on 16 vCPUs (AMD EPYC)."]}}